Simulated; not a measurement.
{"formula": "Co2Ni9Ir", "space_group": "P4/mmm", "property": "Mössbauer parameters", "of": {"nucleus": "193Ir"}, "method": {"name": "r²SCAN", "program": "dft", "known_error": "These runs use the DFT code's usual PAW data, as the ground state did."}, "notes": ["The hyperfine field rests on the calculated magnetic order, leaves out its orbital and dipolar parts, which can be as large, and isn't given as a value. It has hardly been tested at this nucleus, and may be several times off.", "Spin–orbit coupling is left out, which can move the gradients at and beside Ir. In our tests it moved some heavy elements' by next to nothing, and Bi's in Bi₂Se₃ by over half.", "The gradients are those of the magnetic state, whose order, uneven filling of the orbitals or slight distortion can give a site a gradient or an asymmetry that the structure's symmetry forbids.", "The remaining notes are on the crystal's structure and ground state.", "r²SCAN puts the magnetic metals Cr, Fe and Co too low in energy beside many of their compounds, so one that has been made can seem unstable, most of all where that element is among its competing phases.", "The magnetic orders were compared without spin–orbit coupling, which is strong on Ir, and can change which is lowest.", "r²SCAN can give a metal moments that are too large, or that the real one lacks, and can choose the wrong order."], "structure": {"cell": {"a": 3.564, "c": 10.375}, "sites": [["Co", "2g", 0, 0, 0.3386], ["Ni", "1c", 0.5, 0.5, 0], ["Ni", "2e", 0, 0.5, 0.5], ["Ni", "2h", 0.5, 0.5, 0.337], ["Ni", "4i", 0, 0.5, 0.1752], ["Ir", "1a", 0, 0, 0]], "relaxed_in": "r²SCAN", "starting_structure": "a calculated one from the Alexandria database"}, "values": {"sites": {"Ir": {"isomer_shift_mm_per_s": 0.69, "quadrupole_splitting_mm_per_s": -0.51, "Vzz_1e21_V_per_m2": -3.29, "asymmetry": 0, "Vzz_axis": "along c", "contact_hyperfine_field_T": null}}}, "ground_state": {"method": "r²SCAN", "program": "dft", "energy_above_hull_meV_per_atom": 33, "magnetic_order": "ferromagnetic"}, "notes_on_the_results": {"notes": ["The parameters are for atoms at rest. Velocities are for the γ ray of 73 keV. The splitting has the sign of eQVzz, for the ground level's tabulated quadrupole moment Q of +751 mb (Stone, IAEA, INDC(NDS)-0833, 2021).", "At Ir, a coarser mesh of k-points changes the quadrupole splitting by 0.07 mm/s.", "At Ir the calculation gives a contact hyperfine field of −46.4 T, counted as positive along the crystal's net spin moment.", "By Löwdin's projections in the DFT code, Ir's d orbitals hold 8.15 electrons, and dxy + dx²−y² − (dxz + dyz)/2 − dz² is −0.03, with z along the axis of Vzz. These counts move charge from anions to cations, so they compare only between sites with like neighbours, and to about 0.03 electron. A positive imbalance makes Vzz more positive, but uneven p orbitals, which aren't counted, often outweigh it.", "The isomer shift is against Ir metal, from the density at the nucleus by a straight line that is fitted to the measured shifts of 7 sites. So few sites make the known error itself unsure, and five of them are complex ions, which we calculated in salts of our own choice."]}, "run_times": {"this_property": ["r²SCAN single point with electric field gradients (12 atoms, 1,352 k-points, spin-polarised): 2.1 min on 16 vCPUs (Intel Xeon).", "r²SCAN single point with electric field gradients on a coarser k-mesh as a check (12 atoms, 726 k-points, spin-polarised): 4.5 min on 4 vCPUs (Intel Xeon).", "r²SCAN single point (12 atoms, 784 k-points, spin-polarised): 60 s on 16 vCPUs (AMD EPYC).", "Together these used 68 vCPU-minutes."]}}